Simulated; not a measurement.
{"formula": "Bi2I4O13", "space_group": "P2_12_12_1", "property": "relaxed structure and ground state", "method": {"name": "B3LYP", "program": "dft", "in_general": "The crystal is relaxed with density functional theory in a plane-wave PAW code, using B3LYP, a hybrid functional that was fitted to molecules, with a fifth of exact exchange, with spin. DFT starts from a learned potential's guess (PET-MAD or PET-OMat) where that lies near the starting structure, and from the starting structure too where the guess goes far. A few collinear magnetic orders are tried wherever a moment survives, and the relaxation keeps the starting symmetry unless such an order lowers it. All this is at 0 K, for perfectly ordered crystals, without zero-point energy, spin–orbit coupling, a Hubbard U or long-range dispersion forces. Here r²SCAN relaxes each crystal first and searches its magnetic orders. B3LYP then relaxes it again on a coarser k-mesh, and its energy is corrected to the usual mesh by the change that r²SCAN shows between the two. In HSE06, where we tested it, that leaves an error of about 2 meV per atom in an insulator, and up to 20 in a metal. Where both functionals give a crystal no moments and a gap of over 0.15 eV, and r²SCAN shows that the coarser mesh displaces its structure, that is corrected in the same way.", "caveats": ["Spin–orbit coupling, which is left out, may narrow this gap. In our tests on 266 insulators with bismuth, pooled over methods from PBE and r²SCAN to hybrids and G₀W₀, it took 0.45 eV off the gap in the median, and up to 1.7."]}, "values": {"volume_Å3_per_atom": 17.16, "density_g_per_cm3": 5.77, "formation_energy_eV_per_atom": -0.459, "band_gap_eV": 4.97, "least_direct_gap_eV": 4.97, "magnetic_order": "none"}, "structure": {"cell": {"a": 6.024, "b": 12.613, "c": 17.163}, "sites": [["Bi", "4a", 0.1994, 0.1546, 0.1725], ["Bi", "4a", 0.2242, 0.5197, 0.205], ["I", "4a", 0.0537, 0.1391, 0.9686], ["I", "4a", 0.1044, 0.5471, 0.9244], ["I", "4a", 0.1693, 0.8331, 0.2392], ["I", "4a", 0.2415, 0.8322, 0.9058], ["O", "4a", 0.0282, 0.0741, 0.3945], ["O", "4a", 0.0453, 0.5094, 0.5593], ["O", "4a", 0.0373, 0.6329, 0.4274], ["O", "4a", 0.0583, 0.1664, 0.5624], ["O", "4a", 0.0813, 0.5303, 0.8185], ["O", "4a", 0.1031, 0.9481, 0.5535], ["O", "4a", 0.0914, 0.3331, 0.2022], ["O", "4a", 0.0985, 0.8483, 0.8125], ["O", "4a", 0.1107, 0.2903, 0.3874], ["O", "4a", 0.0822, 0.9846, 0.2247], ["O", "4a", 0.1304, 0.149, 0.8154], ["O", "4a", 0.1247, 0.6706, 0.2631], ["O", "4a", 0.179, 0.7195, 0.5614]], "relaxed_in": "B3LYP", "starting_structure": "a measured one from the Crystallography Open Database", "before_relaxation": {"space_group": "P2_12_12_1", "cell": {"a": 5.683, "b": 12.394, "c": 16.849}, "sites": [["Bi", "4a", 0.216, 0.1559, 0.175], ["Bi", "4a", 0.2277, 0.5123, 0.2027], ["I", "4a", 0.0604, 0.1405, 0.97], ["I", "4a", 0.1202, 0.547, 0.9276], ["I", "4a", 0.1887, 0.8279, 0.2353], ["I", "4a", 0.236, 0.8325, 0.9115], ["O", "4a", 0.0286, 0.0683, 0.3987], ["O", "4a", 0.0369, 0.5066, 0.5579], ["O", "4a", 0.0416, 0.632, 0.4238], ["O", "4a", 0.0634, 0.1642, 0.5576], ["O", "4a", 0.0818, 0.537, 0.8196], ["O", "4a", 0.0861, 0.9418, 0.5498], ["O", "4a", 0.0867, 0.3312, 0.2025], ["O", "4a", 0.0867, 0.8439, 0.8164], ["O", "4a", 0.0963, 0.2881, 0.3918], ["O", "4a", 0.0968, 0.9816, 0.2249], ["O", "4a", 0.1012, 0.1552, 0.8149], ["O", "4a", 0.1296, 0.6646, 0.2623], ["O", "4a", 0.1964, 0.7158, 0.5593]]}}, "measured": ["Measured at 163 K: a = 5.683 Å, b = 12.394 Å and c = 16.849 Å (Cao et al., Inorganic Chemistry, 2011; COD 4327180). The relaxed volume is 9.9% larger. In the measured cell, the relaxed fractional coordinates put every atom within 0.19 Å of its measured place."], "notes_on_the_results": {"notes": ["Relaxed Bi₂I₄O₁₃: space group P2_12_12_1, 76 atoms in the primitive cell, 17.16 Å³ per atom, 5.77 g/cm³", "Neighbours: Bi1 has 7 O at 2.25 to 2.69 Å. Bi2 has 7 O (5 at 2.23 to 2.49 and 2 at 2.82 to 2.88 Å) [1 more O at 3.26 Å]. I1, I2 and I4 have 3 O at 1.81 to 1.87 Å [IO₃ trigonal pyramid]. I3 has 4 O at 1.79 to 2.11 Å. O1, O3 and O5 have 1 I at 1.83 to 1.87 Å and 1 Bi at 2.25 to 2.39 Å (I–O–Bi 123 to 144°). O2, O6 and O13 have 1 I at 1.81 Å and 1 Bi at 2.59 to 2.88 Å (I–O–Bi 119 to 141°). O4, O9 and O11 have 1 I at 1.79 to 1.81 Å. O7 and O10 have 1 I at 1.87 to 2.00 Å and 2 Bi at 2.25 to 2.49 Å. O8 has 1 I at 1.83 Å and 2 Bi at 2.69 and 2.82 Å. O12 has 1 I at 2.11 Å and 2 Bi at 2.23 and 2.25 Å. The shortest Bi–Bi distance is 3.72 Å.", "Formation energy: −0.459 eV per atom, from rhombohedral Bi (space group R-3m), solid I₂ (space group Cmce) and O₂ molecules.", "Magnetism: no moments.", "r²SCAN had relaxed the crystal to 15.92 Å³ per atom.", "Band gap (B3LYP): 4.97 eV, direct, at Γ. The valence bands are as high at the zone-boundary point k = (0.5, 0, 0.5), to within 0.01 eV. Spin–orbit coupling, which is left out, may narrow this gap. In our tests on 266 insulators with bismuth, pooled over methods from PBE and r²SCAN to hybrids and G₀W₀, it took 0.45 eV off the gap in the median, and up to 1.7. On this structure r²SCAN's gap is 3.79 eV, and direct. Here k is in the reciprocal axes of the conventional cell."]}, "run_times": {"this_calculation": ["The learned potential PET-MAD, first guess at the structure, which DFT may not use (76 atoms): 23 s on 4 vCPUs (AMD EPYC).", "r²SCAN single point, 3 runs (76 atoms): from 40 s (8 k-points, spin-polarised) to 82 s (40 k-points) on 16 vCPUs (AMD EPYC), summing to 2.8 min.", "r²SCAN single point (76 atoms, 4 k-points): 5.1 min on 4 vCPUs (Intel Xeon).", "r²SCAN relaxation (76 atoms, 8 k-points, 11 steps): 4.5 min on 16 vCPUs (AMD EPYC).", "B3LYP relaxation (76 atoms, 4 k-points, 10 steps): 5.7 min on 32 vCPUs (AMD EPYC).", "r²SCAN single point with band energies, 2 runs (76 atoms, 8 k-points): 66 s (bands at 15 k-points) and 78 s (bands at 26 k-points) on 16 vCPUs (Intel Xeon).", "B3LYP single point with band energies (76 atoms, 4 k-points, bands at 2 k-points): 2.5 min on 32 vCPUs (AMD EPYC).", "Together these used 7.3 vCPU-hours."]}}